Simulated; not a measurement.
{"formula": "CsPbAsCl6", "space_group": "P312", "property": "orbital make-up of the electronic states", "method": {"name": "r²SCAN+rVV10, with Löwdin's projections of the states", "program": "our DFT code", "known_error": "In our tests on 61 crystals, our DFT code and VASP agreed within 0.05 eV on a centre and 1 point on a share nine times in ten, but another choice of orbitals often changes a share by 10 to 60% of itself, and typically moves a centre by 0.1 eV, or by 0.3 for an early metal's d and 0.7 for a metal's p."}, "notes": ["Our DFT code projects the states on free atoms' orbitals, made orthogonal by Löwdin's method, and our own script averages over energy, so counts and shares are approximate.", "A shell's centre is the mean energy of the middle 80% of its filled states, over all its element's atoms, and its marks are the means around their 10% and 90% points. Its count includes its share of the bonds, so a formally empty shell has one too.", "Energies are from the valence-band top, and states are counted down to −17 eV. A shell may have gaps between its marks, so its centre is a mean and needn't be a level. Weight in a distant band can pull a mark far out, and the centre too.", "The shares of the highest filled and the lowest empty state are means over any states that are degenerate with them. Those within 0.3 eV can differ, since a flatter band nearby can outweigh that state.", "The rest of the states lies in shells that aren't named, such as most elements' outer s, or in no orbital, as between the atoms. Most metals' empty p shells aren't projected on, so their neighbours' counts and shares take in part of that weight.", "The empty d shell of Cs isn't projected on, so the other atoms' shares take in part of that weight.", "These states are calculated without spin–orbit coupling, which would split Cs 5p and Pb 6p.", "The remaining notes are on the crystal's structure and ground state.", "Without spin–orbit coupling, the gap in r²SCAN+rVV10 of a halide of Tl or Pb is typically about 10% too narrow.", "With spin–orbit coupling a gap in r²SCAN+rVV10 is usually too narrow, so it needn't be nearer the real one than the gap without."], "values": {"filled_shells": {"Cs 5p": {"electrons_per_atom": 6.0, "centre_eV": -6.52, "lower_mark_eV": -6.7, "upper_mark_eV": -6.2}, "Pb 6s": {"electrons_per_atom": 2.0, "centre_eV": -5.76, "lower_mark_eV": -7.5, "upper_mark_eV": -0.3}, "Pb 6p": {"electrons_per_atom": 1.2, "centre_eV": null, "lower_mark_eV": null, "upper_mark_eV": -1.8}, "As 4s": {"electrons_per_atom": 2.0, "centre_eV": -8.84, "lower_mark_eV": -14.7, "upper_mark_eV": -0.1}, "As 4p": {"electrons_per_atom": 2.2, "centre_eV": null, "lower_mark_eV": null, "upper_mark_eV": -3.7}, "Cl 3p": {"electrons_per_atom": 5.5, "centre_eV": -1.83, "lower_mark_eV": -3.9, "upper_mark_eV": -0.7}}, "shares_within_0.3_eV_of_the_valence_band_top_percent": {"Cl 3p": 79, "As 4s": 11, "Pb 6s": 9, "the rest": 1}, "shares_within_0.3_eV_of_the_conduction_band_bottom_percent": {"As 4p": 45, "Pb 6p": 22, "Cl 3p": 21, "the rest": 12}, "shares_of_the_highest_filled_state_percent": {"Cl 3p": 78, "As 4s": 18, "Pb 6s": 2, "the rest": 1}, "shares_of_the_lowest_empty_state_percent": {"As 4p": 35, "Pb 6p": 31, "Cl 3p": 14, "the rest": 20}}, "structure": {"cell": {"a": 7.052, "c": 7.421}, "sites": [["Cs", "1a", 0, 0, 0], ["Pb", "1d", "1/3", "2/3", 0.5], ["As", "1f", "2/3", "1/3", 0.5], ["Cl", "6l", 0.3885, 0.0404, 0.7017]], "relaxed_in": "r²SCAN+rVV10", "starting_structure": "a calculated one from the Alexandria database"}, "ground_state": {"method": "r²SCAN+rVV10", "program": "our DFT code", "energy_above_hull_meV_per_atom": 119, "magnetic_order": "none"}, "notes_on_the_results": {"notes": ["Part of Pb 6p lies far down, among the s bands, which pull its lower mark down to −14.4 eV, and can pull its centre too, which comes out at −4.42 eV, so neither is given as a value.", "Part of As 4p lies far down, among the s bands, which pull its lower mark down to −14.3 eV, and can pull its centre too, which comes out at −5.04 eV, so neither is given as a value.", "The highest energy at which Cs 5p holds most of the states is −6.24 eV, and the next band begins 2.10 eV above that."]}, "run_times": {"this_property": ["Our DFT code, r²SCAN+rVV10 single point with density of states (9 atoms, 4×4×4 k-mesh, 648-point k-mesh for the density of states): 28 s on 16 vCPUs (Intel Xeon)."]}}